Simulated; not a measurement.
{"formula": "InGaAlSb3", "space_group": "Imm2", "property": "point defect", "of": {"defect": "Tm on In's site"}, "method": {"name": "r²SCAN+rVV10 supercell at one k-point, searched from several starting structures in PBEsol, corrected for its size, and set against HSE06's band edges, with the 4f electrons of Tm held in the core, as many as Tm³⁺ has", "program": "VASP 6.6.1, with our DFT code for the band edges and the permittivity, and pydefect 0.10.1 for the correction", "known_error": "This sort of defect wasn't checked systematically, but donors' levels deeper than 0.1 eV were 0.4 eV from measured ones on average, and anion vacancies' 0.6 eV; any level at which the 4f shell of Tm gains or loses an electron is missing, and so is any charge that needs one; formation energies were 0.5 eV off for Schottky and Frenkel pairs, nearly all in halides, and a like calculation of neutral oxygen vacancies was 0.8 eV off."}, "notes": ["Charges from +2 to −4 were calculated, in a supercell of 54 atoms whose images lie 13.3 Å apart. There, at one mean-value k-point, away from Γ, VASP relaxed 28 defect structures with PBEsol, and then, with r²SCAN+rVV10, the best at each charge that the defect held. A relaxation stops, often at its first step in the second functional, once it is predicted to gain under 4 meV more in the first or 8 meV in the second, and that gain is counted. One that runs out of steps may have up to 50 meV left. The size correction (after Kumagai and Oba) uses a static permittivity of 14.6 to 14.9 by axis.", "The 4f electrons of Tm are held in the core, so any band edge, level or trapping that they would bring is left out.", "The remaining notes are on the crystal's structure and ground state.", "Without spin–orbit coupling, a narrow gap in r²SCAN+rVV10 of a compound of Sb, Te, Hg or Tl can be too wide as well as too narrow.", "With spin–orbit coupling a gap in r²SCAN+rVV10 is usually too narrow, so it needn't be nearer the real one than the gap without."], "caution": "Some of these results are doubtful; see the notes after them.", "structure": {"cell": {"a": 4.417, "b": 4.424, "c": 18.834}, "sites": [["In", "2a", 0, 0, 0], ["Ga", "2a", 0, 0, 0.3305], ["Al", "2a", 0, 0, 0.6705], ["Sb", "2b", 0, 0.5, 0.2509], ["Sb", "2b", 0, 0.5, 0.5911], ["Sb", "2b", 0, 0.5, 0.9095]], "relaxed_in": "r²SCAN+rVV10", "starting_structure": "a calculated one from the Materials Project"}, "values": {"host_band_gap_eV": 0.95, "stable_charges": [0], "transition_levels": [], "formation_energy_with_fermi_level_at_valence_band_top_eV": {"+2": 2.52, "0": 1.85, "-1": 3.65, "-2": 4.71}, "formation_energy_with_fermi_level_in_mid_gap_eV": 1.85, "growth_for_these_energies": {"favours_the_defect": "most", "chemical_potentials_from_elements_at_0_K_eV": {"Tm": -2.65, "In": -0.41}, "in_equilibrium_with": ["the phases into which the crystal would decompose, in its place", "solid InAlSb₂ from Alexandria", "solid AlSb from the Materials Project", "solid TmSb from the Materials Project"]}}, "ground_state": {"method": "r²SCAN+rVV10", "program": "our DFT code", "energy_above_hull_meV_per_atom": 13, "magnetic_order": "none"}, "notes_on_the_results": {"notes": ["Aligned by the mean electrostatic potential, HSE06's valence-band top lies 0.16 eV below r²SCAN+rVV10's, and its conduction-band bottom 0.17 eV above r²SCAN+rVV10's, whose gap is 0.62 eV with the supercell's settings. These values leave out spin–orbit coupling, which narrows the ground state's gap by 0.20 eV. Unless it is said below, a deep level stays put while those edges move, so its depth changes by that edge's shift.", "The defect is neutral at every Fermi level, with no level in the gap. No positive state was found to be stable in the gap (though the crossing (+2/0) lies only 0.33 eV inside the valence band).", "At a charge of 0, it has 4 Sb at 2.86 to 2.90 Å, where In had 4 Sb at 2.79 Å, and lies 0.3 Å off the site.", "At a charge of +2 it or the atoms near it can rearrange, but the best such structure that was found misses being stable by 0.67 eV where it comes nearest: it has 4 Sb at 2.90 to 3.03 Å, where In had 4 Sb at 2.79 Å, and lies 0.9 Å off the site.", "These energies put the crystal 13 meV per atom above its competing phases of other formulas, which is within the functional's error, so it is taken as level with them, which narrows the chemical potentials' range or fixes them.", "With the Fermi level at the valence-band top, the formation energy is 6.24 eV at a charge of −3 and 7.76 eV at −4. By these runs those charges are never stable, and in a larger cell the defect may not keep them.", "At a charge of −1, where it isn't stable, the last carriers may be the band's own, which only so small a cell holds near the defect. An electron that might trap itself beside it wasn't sought. Only the nearest neighbours are listed, so longer bonds may be left out."]}, "run_times": {"this_property": ["Our DFT code, r²SCAN single point, 2 runs (6 atoms): 11 s (48 k-points) and 31 s (200 k-points) on 4 vCPUs (AMD EPYC).", "Our DFT code, r²SCAN single point with band energies, 2 runs (6 atoms, 147 k-points): 13 s (bands at 4 k-points) and 29 s (bands at 110 k-points) on 4 vCPUs (AMD EPYC).", "Our DFT code, HSE06 single point with band energies (6 atoms, 72 k-points, bands at 2 k-points): 49 s on 16 vCPUs (AMD EPYC).", "Our DFT code, r²SCAN single point with band energies (6 atoms, 147 k-points, bands at 4 k-points): 10 s on 4 vCPUs (AMD EPYC).", "Our DFT code, r²SCAN DFPT Γ-point phonons, permittivity and Born charges with their ground state (6 atoms, 200 k-points, further k-points of its own for the field's response): 73 s on 16 vCPUs (AMD EPYC).", "pydefect, finite-size charge corrections, 28 runs: 2 to 4 s each on 4 vCPUs (AMD EPYC), summing to 69 s.", "Its runs, timed or not, include those on the perfect crystal, and any on an element, but not those behind its hull of competing phases."]}}